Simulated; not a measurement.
{"material": "amorphous Sb₁₅Ge₉S₄₄Te₃₂", "nominal_atomic_percent": {"Ge": 9.0, "S": 44.0, "Sb": 15.0, "Te": 32.0}, "how_its_cells_were_made": "A learned potential (a NEP) cooled 6 melts of about 100 atoms (starting temperature 1200 K) at 0.7 K/ps, under 0.3 GPa, and another, PET-MAD, annealed them. VASP, in r²SCAN+rVV10 without spin, then relaxed each glass's atoms and volume at 0 K. The melts were cooled under a load, which was chosen to bring six trial glasses near their measured densities. So fast a quench leaves more disorder than a real glass has, and the composition may really crystallise or unmix.", "cells": 6, "density": {"method": "The volume that VASP's r²SCAN+rVV10 gave after the learned potential's quench.", "known_error": "It was about 4% under the measured density in 32 chalcogenide glasses and films.", "g_per_cm3": 4.42}, "thermal_conductivity": {"method": "Calculated by the harmonic theory of Allen and Feldman, in r²SCAN+rVV10 without spin, by our plane-wave PAW DFT code. That relaxed each cell's atoms again at its volume, to 0.003 eV/Å, and found its force constants by perturbation theory, at 300 eV and Γ. They were interpolated to 4×4×4 wavevectors, with the long-ranged forces of the Born charges. Those forces are left out in cells 1, 2, 5 and 6, where the filled and empty levels at that k-point, which may be a defect's, lie within 0.5 eV, and the levels there are smeared by 0.05 eV. A mode's diffusivity sums its couplings to the others by the heat flux, and we gave that sum's delta function a Gaussian's standard deviation of 0.39 to 0.44 meV, which is four spacings of the lower half of the modes. The modes have Bose–Einstein statistics, and the structure is frozen at every temperature. Anharmonicity, the long free paths of sound waves, any electrons' heat and a film's interfaces are left out.", "known_error": "It usually reads low, and it failed its check on changes. For about 35 chalcogenide glasses and films at room temperature, it gave a median of about 0.75 of the measured value, and 0.6 to 1.15 for eight in ten. Most bulk selenides read about 0.7, as did Ge₂Sb₂Te₅, the best-measured film, while one laboratory's films and two Te-rich glasses mostly read high. It followed the changes among bulk Ge–Ga–Se glasses, but among like tellurides it did worse than assuming none. Other temperatures are unchecked, and many such glasses soften or crystallise below 600 K.", "numerical_tests": "In tests on about ten chalcogenide cells, another k-point moved the value at 300 K by up to 4%, and the recommended 500 eV by about 1% at most. Leaving out the Born charges' forces lowered it by 2 to 6%. VASP's force constants, with our own sum, gave 7% more in one cell. Twice the atoms moved GeSe₂'s by −1 ± 3%.", "at_300_k_w_per_m_k": 0.151, "its_standard_error_over_the_cells": 0.002, "by_cell_at_300_k_w_per_m_k": {"1": 0.149, "2": 0.158, "3": 0.154, "4": 0.153, "5": 0.149, "6": 0.144}, "thermal_diffusivity_at_300_k_mm2_per_s": 0.117, "by_temperature_w_per_m_k": {"100 K": 0.136, "150 K": 0.144, "200 K": 0.148, "250 K": 0.15, "300 K": 0.151, "400 K": 0.152, "500 K": 0.153, "600 K": 0.153}}, "minimum_thermal_conductivity": {"method": "Cahill and Pohl's formula, for comparison, with the speeds of sound from Voigt's averages of VASP's r²SCAN+rVV10 elastic constants. For those a learned potential proposed how the ions follow a strain.", "known_error": "It reads high. For about 35 chalcogenides, the value at 300 K was a median 1.3 times the measured one, and 1.1 to 2.1 for eight in ten. Such cells' Young's moduli average about 14% under the measured ones, so the speeds are probably a little low.", "longitudinal_and_transverse_speeds_km_per_s": [2.44, 1.32], "at_300_k_w_per_m_k": 0.29, "at_high_temperature_w_per_m_k": 0.29}, "thermodynamics": {"method": "Our harmonic sums over the same r²SCAN+rVV10 modes of our DFT code, at constant volume.", "known_error": "They weren't checked against measurements. They leave out anharmonicity, expansion, the glass transition and the configurational entropy.", "heat_capacity_j_per_g_k": {"100 K": 0.207, "150 K": 0.248, "200 K": 0.271, "250 K": 0.284, "300 K": 0.292, "400 K": 0.3, "500 K": 0.305, "600 K": 0.307}, "vibrational_entropy_at_300_k_j_per_k_and_mole_of_atoms": 40.1, "zero_point_energy_mev_per_atom": 29.9}, "vibrations": {"method": "Our sums over the same harmonic r²SCAN+rVV10 modes and Allen–Feldman diffusivities of our DFT code, with the cells pooled. A participation ratio is 1 where all atoms share a mode's energy equally.", "known_error": "They weren't checked against measurements. In four cells of various glasses, VASP's wavenumbers agreed within about 5 cm⁻¹ (root mean square). So small a cell describes the lowest band poorly, and overstates a localised mode's participation ratio.", "columns": ["per cent of the modes", "their mean diffusivity in mm²/s", "per cent of the conductivity at 300 K", "their mean participation ratio at Γ", "per cent of the infrared intensity at Γ, by the Born charges of cells 3 and 4"], "by_wavenumber_per_cm": {"0 to 50": [17.1, 0.302, 46.9, 0.35, 4.1], "50 to 100": [23.7, 0.151, 32.3, 0.35, 7.5], "100 to 150": [17.8, 0.077, 12.1, 0.27, 11.0], "150 to 200": [12.1, 0.033, 3.5, 0.15, 6.5], "200 to 250": [3.0, 0.021, 0.5, 0.05, 7.4], "250 to 300": [7.2, 0.029, 1.7, 0.08, 26.5], "300 to 350": [9.2, 0.029, 2.0, 0.09, 14.8], "350 to 400": [7.3, 0.017, 0.9, 0.08, 16.3], "400 to 450": [2.5, 0.009, 0.1, 0.06, 6.0], "450 to 500": [0.1, 0.0, 0.0, 0.03, 0.0]}}, "run_times": ["r²SCAN+rVV10 relaxation, perturbation theory and Allen–Feldman sums in our DFT code, 4 runs (97 to 103 atoms): 630 to 844 s each on 16 vCPUs (AMD EPYC).", "r²SCAN+rVV10 relaxation, perturbation theory with a field and Allen–Feldman sums in our DFT code, 2 runs (97 to 103 atoms): 702 to 810 s each on 16 vCPUs (AMD EPYC)."]}